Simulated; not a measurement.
{"formula": "CaLaNiO4", "space_group": "I4mm", "property": "relaxed structure and formation energy", "method": {"name": "r²SCAN+U (U = 2.4 eV on Ni)", "program": "dft", "known_error": "On oxides and halides with a U in our tests, it missed measured formation enthalpies by 0.03 eV per atom and volumes by 1% on average. Its competing phases and elements may have used any of our builds. Put on one zero, their energies agreed within 0.13 meV per atom in nine of ten, but about one magnetic run in fifty ended in another state."}, "notes": ["A learned potential took the relaxation's first steps, and DFT finished it. No distortion of lower symmetry was looked for, except any that an order of spins or orbitals brings, so the crystal may be unstable against one.", "The hull is built from a list of measured and predicted phases of these elements, in the same method. Most of those were relaxed by a learned potential and then loosely by DFT, which in a few left the potential's cell as it was.", "The energies of the metals with a U, and of O₂, F₂ and Cl₂, each have a shift that is fitted to measured formation enthalpies.", "The states at the Fermi level are averaged over about 0.1 eV.", "A label such as O1 counts that element's sites, in the structure's order.", "The formation energy is relative to fcc Ca, double hcp La, Ni's fitted energy and O₂'s fitted energy.", "Our list of phases has no other structure of this formula, so none was compared.", "r²SCAN+U can choose the wrong magnetic order, or give one to a crystal that really has none."], "caution": "Some of these results are doubtful; see the notes after them.", "structure": {"cell": {"a": 3.784, "c": 12.099}, "sites": [["Ca", "2a", 0, 0, 0], ["La", "2a", 0, 0, 0.2792], ["Ni", "2a", 0, 0, 0.6318], ["O", "2a", 0, 0, 0.469], ["O", "2a", 0, 0, 0.8058], ["O", "4b", 0, 0.5, 0.1365]], "relaxed_in": "r²SCAN+U (U = 2.4 eV on Ni)", "before_relaxation": {"source": "a calculated one from the Alexandria database", "space_group": "I4mm", "cell": {"a": 3.827, "c": 12.108}, "sites": [["Ca", "2a", 0, 0, 0], ["La", "2a", 0, 0, 0.2792], ["Ni", "2a", 0, 0, 0.633], ["O", "2a", 0, 0, 0.4681], ["O", "2a", 0, 0, 0.807], ["O", "4b", 0, 0.5, 0.1378]]}}, "values": {"formation_energy_eV_per_atom": -2.673, "energy_above_hull_meV_per_atom": 38, "band_gap_eV": 0.0, "states_at_fermi_level_per_eV_per_atom": 0.12, "unenhanced_sommerfeld_coefficient_mJ_per_K2_per_mol_of_atoms": 0.29, "density_g_per_cm3": 5.78, "volume_Å3_per_atom": 12.38, "magnetic_order": "ferromagnetic", "kind_of_order_is_decided_in_this_method": false, "net_moment_μB_per_formula_unit": 1.0, "dimensions_of_bonding": 3, "is_polar": true, "nearest_neighbours_Å": {"Ni–O": 1.89, "La–O": 2.3, "Ca–O": 2.35}, "neighbours": {"Ca": "9 O (1 at 2.35, 4 at 2.51 and 4 at 2.70 Å)", "La": "9 O (1 at 2.30, 4 at 2.56 and 4 at 2.70 Å)", "Ni": "6 O (4 at 1.89, 1 at 1.97 and 1 at 2.11 Å) [NiO₆ octahedron, uneven bonds]", "O1": "1 Ni at 1.97 Å, 1 La at 2.30 Å and 4 Ca at 2.70 Å", "O2": "1 Ni at 2.11 Å, 1 Ca at 2.35 Å and 4 La at 2.70 Å", "O3": "2 Ni at 1.89 Å (177° apart), 2 Ca at 2.51 Å and 2 La at 2.56 Å"}, "shortest_distances_of_other_pairs_Å": {"Ca–Ni": 3.11, "La–Ni": 3.22, "Ca–La": 3.38, "Ca–Ca": 3.78, "La–La": 3.78, "Ni–Ni": 3.78}, "lowest_mixture_of_other_formulas": [{"formula": "LaNiO3", "space_group": "R-3c", "share_of_atoms": 0.714, "formation_energy_eV_per_atom": -2.478, "structure_is_from": "the Materials Project"}, {"formula": "CaO", "space_group": "Fm-3m", "share_of_atoms": 0.286, "formation_energy_eV_per_atom": -3.293, "structure_is_from": "the Materials Project"}], "energy_above_that_mixture_meV_per_atom": 38}, "notes_on_the_results": {"notes": ["Through its 9 O, Ca shares faces with 4 Ca, 1 La and 4 Ni, edges with 4 La, and corners with 4 Ca, 4 La and 1 Ni. Through its 9 O, La shares faces with 1 Ca, 4 La and 4 Ni, edges with 4 Ca, and corners with 4 Ca, 4 La and 1 Ni. Through its 6 O, Ni shares faces with 4 Ca and 4 La, and corners with 1 Ca, 1 La and 4 Ni (Ni–O–Ni 177°).", "The magnetic order is undecided, since the lowest states are too close to rank with confidence.", "The Ni ions lie on a symmetry axis and, by a rough count from the net moment, may have their d level partly filled, and no run started from a Jahn–Teller distortion that alternates from ion to ion. So r²SCAN+U could have missed a gap that needs such a distortion, or an order of the orbitals or charges.", "Occupations of the d shells' natural orbitals, out of 1 for each spin, with U = 2.4 eV on Ni: Ni, majority 1.00 × 3, 0.87, 0.81 and minority 1.00, 0.99 × 2, 0.26, 0.25.", "The electrons with a U may settle in several states, and this is the lowest that a search found in this cell.", "Its electrons could fill whole bands, but these overlap the next by at least 1.39 eV.", "The crystal comes out as a metal with its U, which suits insulators: a U favours moments, and an order of charges or orbitals that would open a gap can be missed."]}, "run_times": {"relaxation_and_ground_state": ["The learned potential PET-OMat, first guess at the structure, which DFT may not use (7 atoms): 9 s on 4 vCPUs (AMD EPYC).", "r²SCAN+U single point, 25 runs: from 5 s (7 atoms, 243 k-points, light settings) to 39 s (7 atoms, 100 k-points, spin-polarised) on 4 vCPUs (AMD EPYC), summing to 5.4 min.", "r²SCAN+U single point, 4 runs (spin-polarised): from 11 s (14 atoms, 144 k-points, light settings) to 1.9 min (28 atoms, 324 k-points) on 16 vCPUs (AMD EPYC), summing to 2.7 min.", "r²SCAN+U search for the lowest filling of the orbitals, 3 runs (7 atoms, 32 k-points, spin-polarised, light settings): 8 to 20 s each on 4 vCPUs (AMD EPYC), summing to 41 s.", "r²SCAN+U relaxation, 4 runs (spin-polarised): from 13 s (7 atoms, 400 k-points, 6 steps) to 2.1 min (28 atoms, 120 k-points, 11 steps) on 16 vCPUs (AMD EPYC), summing to 3.1 min.", "r²SCAN+U single point (7 atoms, 100 k-points, spin-polarised): 16 s on 4 vCPUs (AMD EPYC).", "r²SCAN+U single point with band energies (7 atoms, 972 k-points, bands at 210 k-points, spin-polarised): 17 s on 16 vCPUs (AMD EPYC).", "r²SCAN+U single point with band energies (7 atoms, 972 k-points, bands at 27 k-points, spin-polarised): 28 s on 4 vCPUs (AMD EPYC).", "Together these used 2.1 vCPU-hours."]}}